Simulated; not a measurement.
{"property": "XPS core-level shifts at a defect", "host": "rhombohedral LaAlO₃", "formula": "LaAlO3", "space_group": "R-3c", "defect": "N on a site of O next to N on a site of O", "symbol": "N_O–N_O(0)", "charge": 0, "series": ["Core-level shifts of N in rhombohedral LaAlO₃", "Core-level shifts of the host's atoms around a guest on a site of O next to N on a site of O in rhombohedral LaAlO₃"], "method": "Every value is calculated by DFT, and not measured, in the plane-wave PAW program VASP 6.6.1. The cell has 160 sites, on a lattice from r²SCAN in our DFT code, with one mean-value k-point, a cutoff of 410 eV and the PAW files Al_GW, La, N and O. The start is the lowest state of this charge in an earlier search of many sites, shapes and spins, in r²SCAN and HSE06. Its relaxation is in the meta-GGA r²SCAN, as a closed shell. That state's bonds, charges and core levels are used to choose at most three atoms, within 5.5 Å of the defect. On that structure, r²SCAN, the screened hybrid HSE06 and the GGA PBEsol give each one's binding energy as the difference of two total energies (ΔSCF), without and with a whole core hole. Its electron leaves the cell, the valence electrons relax, and the atoms and the other core electrons are held. The hole has no spin, and there is no spin–orbit coupling. Such an energy holds a constant of the PAW file, so only its shift is given, from a reference in the same supercell. Our own code aligns each cell with the perfect one by its far atoms' core levels, and takes out the potential of a charged defect's images, as Kumagai and Oba's point charges (Phys. Rev. B 89, 195205) in the crystal's calculated static permittivity. Bader charges are from critic2, with the smooth valence density summed in the whole density's basins, so they can differ from all-electron ones. The warm-ups start from neutral atoms' density, which in a charged cell draws a harmless warning from VASP's mixer (BRMIX).", "definitions": "A positive shift is to a higher binding energy. It's that between two peaks of one sample, with one Fermi level, in the limit of few defects. A defect that moves the Fermi level also moves all the peaks together, which isn't counted. A charged defect's own potential is counted, with no screening by free carriers or by a nearby defect of the other sign. The initial-state part is from the Kohn–Sham core level in the ground state, and the screening part is the rest, which is negative where the electrons screen the hole better than at the reference. The final state is the one that an SCF with a closed shell reached, and there are no satellites, widths or intensities. Few atoms lie beside a dilute defect, so a shift doesn't show that its peak could be seen. A small v is a vacancy.", "lab_check": "This method missed its lab check, whose mark was a mean miss of 25%. On 36 shifts of a host's atom with one or two known bonds changed, r²SCAN's mean miss was 0.63 eV, or 56% of the measured shifts' mean size (59% in HSE06 and 52% in PBEsol). Of the 34 that were measured at 0.3 eV or more, it gave 33 the right sign and 1 almost no shift, but it gave the smaller shift of Si–H in silicon the wrong sign. All are lines of O, C, Si, Ge or As, so no metal's line was checked, and none was measured at a lone defect in a bulk crystal. They are of the same bond at a surface, at an interface or in a film, where its strain, screening and charge differ. Our shift was too large in 13 of the 14 where our defect was charged (mostly O–H), and too small in 15 of the 22 where it was neutral. On 6 shifts between two forms of a guest, mostly in heavily doped or implanted samples, r²SCAN's mean miss was 2.55 eV (89%), with every sign right. Most of that miss is from two shifts in SiO₂ between forms of opposite charge, which it made about 2.5 times too large.", "known_error": "In our tests in r²SCAN, a cell about twice as large moved 35 shifts at 16 charged defects by a mean 0.02 eV (1.5% of their mean size) and at most 0.08, and 12 shifts at 6 neutral ones by a mean 0.04 eV (6%) and at most 0.15, at a deep defect in silicon. A cutoff of 600 eV with harder PAW files for the light elements moved 20 shifts by a mean 0.01 eV (0.7%). Like atoms' core levels in the perfect cells differ by up to 0.04 eV, and mostly by under 0.01, so a shift of under 0.1 eV means little. Searching 61 defects again, with three times the random moves, found a lower state at 7 of their 183 stable charges (4%).", "notes": ["In our tests on a few gas molecules, the frozen core of this PAW file for Al put two Al 2p shifts a mean 0.15 eV (12%) off all-electron ΔSCF's in PySCF."], "lines": [{"line": "N 1s", "atom": "N1", "which": "the defect's own N", "neighbours_in_r²SCAN": "1 N at 1.67 Å, 2 Al at 1.89 to 2.10 Å and 4 La at 2.50 to 2.99 Å", "Bader_charge_in_r²SCAN_e": -1.43, "against": "the line of N_O(-1) in the same crystal", "shift_eV": {"r²SCAN": 2.22, "HSE06": 2.23, "PBEsol": 2.14}, "agreement_between_methods": "The three methods agree on the sign. They span 0.09 eV, or 4% of their mean size.", "parts_in_r²SCAN_eV": {"initial_state": 2.22, "screening": 0.0}, "alignment_and_images_included_in_r²SCAN_eV": 0.12, "reference_sites_in_r²SCAN": [{"neighbours": "2 Al at 1.90 Å and 4 La at 2.46 to 2.76 Å", "Bader_charge_e": -2.02}]}, {"line": "N 1s", "atom": "N2", "which": "the defect's own N", "neighbours_in_r²SCAN": "1 N at 1.67 Å, 1 Al at 1.86 Å and 4 La at 2.35 to 3.25 Å", "Bader_charge_in_r²SCAN_e": -1.38, "against": "the line of N_O(-1) in the same crystal", "shift_eV": {"r²SCAN": 2.06, "HSE06": 2.06, "PBEsol": 1.98}, "agreement_between_methods": "The three methods agree on the sign. They span 0.08 eV, or 4% of their mean size.", "parts_in_r²SCAN_eV": {"initial_state": 2.03, "screening": 0.03}, "alignment_and_images_included_in_r²SCAN_eV": 0.12, "reference_sites_in_r²SCAN": [{"neighbours": "2 Al at 1.90 Å and 4 La at 2.46 to 2.76 Å", "Bader_charge_e": -2.02}]}, {"line": "Al 2p", "atom": "Al3", "which": "the Al whose bonds the defect changes most, or one of several such, which is on or near a site of its own, 1.9 Å from the nearest part of the defect", "neighbours_in_r²SCAN": "4 O at 1.81 to 1.97 Å and 2 N at 1.86 to 1.89 Å", "Bader_charge_in_r²SCAN_e": 2.49, "against": "the line of Al in the perfect crystal", "shift_eV": {"r²SCAN": -0.82, "HSE06": -0.84, "PBEsol": -0.76}, "agreement_between_methods": "The three methods agree on the sign. They span 0.08 eV, or 10% of their mean size.", "parts_in_r²SCAN_eV": {"initial_state": -0.66, "screening": -0.16}, "alignment_and_images_included_in_r²SCAN_eV": 0.0, "reference_sites_in_r²SCAN": [{"neighbours": "6 O at 1.90 Å", "Bader_charge_e": 2.52}]}], "structure_in_r²SCAN": {"shape": "One N lies 0.46 Å from a 6-fold site of O, with 1 N at 1.67 Å, 2 Al at 1.89 to 2.10 Å and 3 La at 2.50 to 2.81 Å. One N lies 0.59 Å from a 6-fold site of O, with 1 N at 1.67 Å, 2 Al at 1.86 to 2.34 Å and 3 La at 2.35 to 3.08 Å. Those two atoms are 1.67 Å apart.", "largest_force_eV_per_Å": 0.03, "triplet_above_the_closed_shell_at_this_structure_and_k_point_eV": 3.15, "nearest_and_most_shifted_atoms": {"columns": "atom, x, y and z (Å from the defect's middle), Bader charge (e), and initial-state shift (eV; Al 2p, La 3d, N 1s and O 1s) from its own site in the perfect crystal, or for one of the defect's own atoms from its reference", "rows": ["N1 0.062 0.483 -0.677 -1.43 +2.22", "N2 -0.062 -0.483 0.678 -1.38 +2.03", "Al3 1.671 -0.192 0.051 +2.49 -0.66", "Al4 -1.265 1.326 -2.066 +2.51 +0.15", "Al5 -1.298 -1.731 2.229 +2.50 +0.30", "La6 -1.281 1.461 1.186 +2.07 -0.98", "La7 -1.188 -1.728 -1.060 +2.09 -0.68", "O8 1.495 -1.791 -1.061 -1.55 -0.25", "O9 -2.595 0.466 -1.080 -1.56 -0.13", "O10 1.820 1.422 1.168 -1.54 -0.14", "O11 -2.723 -1.112 1.201 -1.56 -0.06", "La12 1.480 2.887 -0.966 +2.13 +0.07", "O13 -1.053 -0.183 -3.224 -1.56 +0.02", "O14 -1.402 2.919 -1.021 -1.56 +0.02", "O15 2.945 0.453 -1.064 -1.57 +0.12", "O16 0.137 2.179 -3.041 -1.55 +0.19", "O17 0.264 -2.268 3.172 -1.55 +0.22", "La18 4.233 1.394 1.169 +2.14 -0.19"]}, "references": {"N_O(-1)": "One N lies on a 6-fold site of O, with 2 Al at 1.90 Å and 4 La at 2.46 to 2.76 Å."}, "primitive_cell_Å": ["-2.6844 1.5498 4.3704", "-2.6844 -1.5498 -4.3704", "0.0000 -3.0997 4.3704"], "supercell_matrix": [[-1, 1, -1], [-1, 1, 3], [3, 1, -1]], "nearest_image_Å": 13.1}, "run_times": ["r²SCAN relaxation in VASP, with core levels and a triplet's single point, 2 runs (160 atoms): 1,467 to 2,212 s each on 16 vCPUs (AMD EPYC, Intel Xeon).", "r²SCAN relaxation of the perfect cell in VASP, with core levels (160 atoms): 335 s on 16 vCPUs (Intel Xeon).", "r²SCAN single point in VASP, and its Bader charges in critic2, 3 runs (160 atoms): 338 to 606 s each on 16 vCPUs (AMD EPYC, Intel Xeon).", "r²SCAN single points without a core hole and with each, in VASP, from a semilocal warm-up, 4 runs (160 atoms): 584 to 1,731 s each on 16 vCPUs (AMD EPYC, Intel Xeon).", "HSE06 single point without a core hole, in VASP, from a semilocal warm-up, 3 runs (160 atoms): 1,568 to 1,975 s each on 16 vCPUs (AMD EPYC, Intel Xeon).", "HSE06 single point with a core hole, in VASP, from a semilocal warm-up, 6 runs (160 atoms): 1,308 to 2,663 s each on 16 vCPUs (AMD EPYC, Intel Xeon).", "PBEsol single points without a core hole and with each, in VASP, from a semilocal warm-up, 4 runs (160 atoms): 331 to 928 s each on 16 vCPUs (AMD EPYC, Intel Xeon).", "PBEsol single point without a core hole, in VASP, from a semilocal warm-up (160 atoms): 353 s on 16 vCPUs (AMD EPYC)."]}